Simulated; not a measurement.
{"formula": "In3Te4", "space_group": "R-3m", "property": "dilute substitutional solute", "of": {"solute": "Al"}, "method": {"name": "r²SCAN+rVV10 supercell, relaxed in a fixed cell and corrected for its strain", "program": "dft", "known_error": "In pure non-magnetic metals, plain r²SCAN missed 22 measured heats of solution by 0.13 eV on average and up to 0.5, 32 changes of volume by 0.6 Å³ and up to 3.8, with transition metals' the worst, and 18 bindings with a vacancy by 0.07 eV and up to 0.2, and all three heats at saturation were 0.3 to 0.7 eV too high; no compound was checked."}, "notes": ["One atom of Al took the place of one of In or Te in a supercell of 49 atoms that repeats every 11.3 Å, and the atoms were relaxed in the fixed cell. Each of four unlike sites was calculated.", "An element's sites are numbered in the order in which the structure lists them.", "The values leave out spin–orbit coupling."], "structure": {"cell": {"a": 4.279, "c": 41.023}, "sites": [["In", "3a", 0, 0, 0], ["In", "6c", 0, 0, 0.4257], ["Te", "6c", 0, 0, 0.1279], ["Te", "6c", 0, 0, 0.2907]], "relaxed_in": "r²SCAN+rVV10", "starting_structure": "a calculated one from the Materials Project"}, "values": {"replaces": "In", "site": ["In", "6c", 0, 0, 0.4257], "heat_of_solution_from_its_element_eV": -0.52, "chemical_potential_of_the_replaced_atom_for_that_heat_from_its_element_eV": -0.52, "heat_of_solution_at_saturation_eV": 0.26, "change_of_volume_Å3_per_solute_atom": -8.5}, "ground_state": {"method": "r²SCAN+rVV10", "program": "dft", "energy_above_hull_meV_per_atom": 23, "magnetic_order": "none"}, "notes_on_the_results": {"notes": ["Its heat of solution on In2 is −0.52 eV, counted from fcc Al (space group Fm-3m), so dissolving it gives off heat. By these energies the host lies above a mixture of other phases, and so can't grow in equilibrium. The conditions that those would set stand in for its growth, with a chemical potential, counted from the element at 0 K, of −0.52 eV for In. The heat would be −0.44 eV on In1, 1.43 eV on Te1 and 1.78 eV on Te2. At saturation the heat on In2 is 0.26 eV, with chemical potentials, counted from the elements at 0 K, of −0.78 eV for Al and −0.52 eV for In, in equilibrium with solid InTe (structure by analogy), solid In₇Te₁₀ from the Materials Project and solid Al₂Te₃ from the Materials Project. That heat depends on how stable solid InTe really is, for which only a predicted structure was used. The higher the heat at saturation, the less dissolves. The host lies 23 meV per atom above its competing phases of other formulas, and is taken as level with them for the chemical potentials, which is a convention: setting them by the host and some of those phases could move a heat by many times that much.", "With the Al on In2, relaxing moves the nearest atoms: 6 Te by 0.05 to 0.20 Å inwards. The Al ends 0.07 Å off the site, and as nearest neighbours has 6 Te at 2.71 to 3.12 Å. By the cell's stress and the host's bulk modulus, each atom of Al would shrink the crystal by 8.5 Å³, or 28% of a mean atom's volume. This state has no moments, and no run started with one on the solute.", "On In1 the Al would change the volume by −3.9 Å³, and has 6 Te at 2.86 Å. On Te1 it would change the volume by +7.6 Å³, ends 1.85 Å off the site, and has 3 In at 2.69 Å and 3 Te at 3.03 to 3.13 Å. On Te2 it would change the volume by +2.5 Å³, and has 6 In at 2.75 to 3.88 Å.", "No site between the atoms was calculated. Each cell was relaxed again after the Al had been pushed 0.3 Å off its place, so that no symmetry could hold it. That lowered the cell's energy by 0.07 eV for the lone Al on Te2, and the results above are for that form. A lower form may still have been missed. Zero-point motion and the entropy of vibrations are left out."]}, "run_times": {"this_property": ["Choice of a supercell: 3 s on 16 vCPUs (Intel Xeon).", "r²SCAN+rVV10 single point (7 atoms, 700 k-points): 28 s on 16 vCPUs (AMD EPYC).", "r²SCAN+rVV10 single point, 9 runs: from 28 s (7 atoms, 700 k-points) to 3.6 min (49 atoms, 100 k-points) on 16 vCPUs (AMD EPYC), summing to 21 min.", "r²SCAN+rVV10 relaxation in a fixed cell, 13 runs (49 atoms, 18 k-points): from 51 s (5 steps) to 2.8 min (12 steps) on 16 vCPUs (AMD EPYC), summing to 20 min.", "Together these used 11 vCPU-hours.", "Its runs, timed or not, include those on the perfect crystal, but not any shared ones behind its elements' energies and its competing phases."]}}